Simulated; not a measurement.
{"material": "amorphous SiO₂/largely crystalline HfO₂ with an oxide layer of 50% Sc and 50% Y", "family": "dipole layers between amorphous silica and largely crystalline hafnia", "design": {"dopant": "Y", "codopant": "Sc", "share": 50}, "added_cations_1e14_per_cm2": {"Sc": 3.63, "Y": 3.63}, "method": "Learned potentials made this structure. NEP89 quenched the two films, and PET-MAD relaxed them, and then, with every mass set to 25 u, melted the middle of the stack at 5000 K, held it at 3200 K for 4.5 ps, cooled it to 1400 K in 9 ps and then to 100 K, and relaxed it. r²SCAN at 500 eV (PAW, Γ point, dipole correction) then relaxed it for up to 12 steps, towards 0.12 eV/Å. Atoms tagged 0 stayed where the potentials put them, and those tagged 2 moved as one body. The undoped stacks' and crystalline oxides' values were calculated beforehand in the DFT code, with the same PAW files. A threshold shift is the vacuum step of a blank, which is the same stack with a layer of HfO₂, less this stack's.", "check_against_measurements": "This method missed its check: for six elements, differences between mean shifts were 0.32 V off, where 0.25 was allowed and predicting no change gives 0.44. That supports a large change's direction, and not its size. The other quantities are unchecked. Measured with Sc alone, in other stacks: −0.05 V for a whole film of its oxide, with fixed charge taken out (Adachi et al., ECS Transactions 11(4), 157, 2007). Measured with Y alone, in other stacks: −0.14 V for 0.1 nm of its oxide, and −0.22 V for 0.7 nm (Zheng et al., IEEE Transactions on Electron Devices, 2022).", "limits": "There is no silicon channel, gate metal or fixed charge, and the layer was put at the interface by hand. The potentials have no explicit long-range electrostatics. PET-MAD's energies favour large dipoles more than r²SCAN's do, so it probably exaggerates differences between layers. The slab's free faces can set its gap. The melt's height is fixed by an assumed volume for each oxide, which the added thickness mostly repeats.", "note": "This is one small glass. Its step scatters from glass to glass by 0.6 to 1.2 V, depending on the layer, so only the mean of many is a prediction. A state's shares are as the DFT code divides it among the atoms, and another division would give other shares.", "zero_of_the_shifts": "The blank only adds HfO₂ to HfO₂, which should shift nothing, yet its vacuum step lies 0.26 ± 0.05 V from that of the stack with no layer, for an unknown cause. So the zero of these shifts is unsure by about that much, and those from the blank were mostly more negative than the measured ones.", "threshold_shift_of_all_cells_V": {"mean": -0.287, "standard_error": 0.081, "cells": 128, "mean_from_the_stack_with_no_layer": -0.023}, "r2SCAN": {"vacuum_step_hafnia_less_silica_eV": -1.968, "slab_gap_eV": 4.143, "highest_filled_state_shares": {"O": 0.94, "Si": 0.02, "Hf": 0.0, "Sc": 0.03, "Y": 0.0}, "lowest_empty_state_shares": {"O": 0.4, "Si": 0.0, "Hf": 0.59, "Sc": 0.01, "Y": 0.0}, "threshold_shift_V": 0.599, "largest_force_left_eV_per_angstrom": 0.077, "dopants": {"Sc": {"effective_coordination_number": 5.08, "oxygen_bond_angstrom": 2.09, "share_of_its_oxygens_on_Si": 0.41, "share_of_its_oxygens_on_Hf": 0.59}, "Y": {"effective_coordination_number": 5.28, "oxygen_bond_angstrom": 2.278, "share_of_its_oxygens_on_Si": 0.67, "share_of_its_oxygens_on_Hf": 0.44}}, "Si_O_Si_bridges": 38, "oxygens_on_one_Si": 20, "O_O_bonds": 0}, "structure_from_the_learned_potentials": {"cell_angstrom": [10.5, 10.5, 29.0], "elements": "O O Si O O O O Si Si O O Si O O O Si O O Si Si Si O O Si O O O Si O O Si Si O O O O O Si Si O O O Si Si O O Si O O Si O O O O O O O O O Si O Si Si O O O O Si Si O O Si Hf O O O Hf Hf O O O Hf O Hf O Hf Hf O O Hf Hf O O O O Hf O O O O Hf Hf O Hf Hf O O O O O O O O O Hf Hf Hf Hf O O O O O Hf O O Hf O O O O Hf O O O Hf Hf O O O Hf O O O O O Sc O Y O O O O O Y O Y O Sc Sc Sc O O Y", "tags": "10001011101011000110110111110011001110110101000100010101111001010000100011221212111121222222212221121212211211221112122212211111111212221122122111111111111111111111", "positions_angstrom": [[10.341, 3.644, 10.886], [0.514, 7.755, 8.105], [7.578, 5.099, 6.143], [5.448, 2.96, 7.498], [9.05, 8.652, 12.434], [6.96, 9.418, 5.926], [9.89, 5.958, 12.38], [7.301, 3.343, 11.296], [2.675, 0.501, 9.646], [1.35, 4.02, 5.559], [10.148, 0.661, 12.303], [0.034, 3.964, 6.543], [1.42, 1.349, 10.241], [7.81, 9.61, 16.079], [3.249, 5.728, 5.789], [6.077, 6.374, 8.397], [7.47, 6.648, 5.57], [9.89, 6.165, 9.844], [8.752, 10.263, 12.34], [3.808, 7.034, 6.553], [5.973, 4.757, 13.418], [7.162, 2.373, 9.962], [5.039, 7.69, 5.724], [2.717, 0.443, 15.494], [2.366, 4.067, 11.601], [8.204, 0.093, 10.778], [5.949, 3.668, 12.144], [5.288, 6.779, 11.353], [6.71, 7.757, 7.83], [0.316, 5.029, 7.735], [6.986, 0.737, 9.828], [9.154, 0.034, 16.434], [4.504, 6.445, 7.927], [2.979, 3.756, 7.63], [7.651, 0.224, 13.482], [9.579, 1.145, 15.384], [5.712, 0.327, 10.695], [4.164, 3.02, 8.454], [9.576, 5.07, 11.008], [5.382, 5.44, 19.68], [4.05, 3.232, 5.306], [1.993, 5.816, 9.481], [5.555, 2.891, 5.891], [10.236, 7.539, 12.74], [9.461, 0.794, 8.737], [3.743, 1.508, 8.863], [9.966, 0.881, 7.208], [3.29, 10.404, 11.074], [0.534, 10.145, 6.895], [2.902, 4.169, 6.039], [2.411, 9.718, 8.634], [6.064, 6.355, 10.0], [6.595, 4.036, 5.379], [6.026, 6.25, 12.692], [0.008, 2.388, 6.931], [2.534, 9.323, 16.009], [2.081, 0.344, 13.99], [3.804, 6.066, 11.36], [1.149, 7.981, 12.048], [0.559, 6.25, 8.746], [9.084, 4.483, 5.978], [4.768, 9.926, 11.614], [1.488, 8.949, 7.549], [4.201, 4.039, 9.723], [8.576, 0.774, 6.398], [6.12, 1.372, 5.716], [6.996, 5.216, 7.679], [7.029, 0.372, 6.652], [3.02, 4.947, 10.408], [2.605, 8.134, 6.663], [6.599, 0.377, 8.276], [6.583, 7.89, 6.206], [1.802, 1.792, 18.463], [3.065, 8.958, 20.065], [6.521, 5.526, 23.686], [1.602, 0.278, 21.88], [4.24, 7.226, 19.559], [2.713, 9.025, 22.161], [3.148, 0.187, 18.194], [9.378, 3.776, 21.681], [2.039, 3.437, 14.189], [4.214, 3.731, 19.475], [5.393, 2.022, 19.501], [9.199, 3.791, 19.525], [4.078, 2.028, 23.65], [6.025, 10.487, 14.847], [0.126, 0.274, 23.267], [4.132, 0.278, 21.686], [9.327, 2.027, 23.641], [2.716, 2.027, 22.17], [7.963, 5.525, 22.158], [9.326, 5.53, 23.637], [6.522, 9.021, 23.686], [2.931, 2.081, 20.089], [1.27, 2.026, 23.694], [5.377, 0.272, 23.27], [4.129, 3.775, 21.686], [10.385, 9.653, 17.019], [0.017, 2.371, 19.088], [6.848, 3.773, 21.879], [1.594, 9.176, 18.047], [5.376, 7.273, 23.264], [2.759, 5.638, 16.215], [5.376, 3.774, 23.271], [7.964, 2.025, 22.163], [8.105, 5.53, 20.039], [2.845, 5.578, 19.92], [1.599, 3.776, 21.88], [2.622, 3.675, 18.07], [7.925, 7.172, 17.972], [9.376, 7.274, 21.674], [6.849, 0.274, 21.876], [8.572, 9.075, 19.887], [5.3, 3.716, 17.589], [6.677, 2.055, 17.821], [0.124, 3.775, 23.269], [3.791, 7.425, 16.06], [2.713, 5.527, 22.164], [1.268, 5.528, 23.688], [9.38, 0.279, 21.679], [6.691, 1.725, 15.77], [4.127, 7.273, 21.68], [6.521, 2.022, 23.69], [4.559, 0.068, 19.56], [8.129, 1.991, 20.068], [2.939, 7.543, 17.933], [9.398, 0.434, 19.569], [5.966, 0.113, 17.961], [10.398, 5.234, 18.827], [4.532, 4.666, 14.197], [3.254, 7.431, 14.141], [0.124, 7.275, 23.261], [5.602, 8.72, 19.436], [1.595, 7.276, 21.869], [4.079, 9.023, 23.636], [7.963, 9.024, 22.156], [6.575, 8.674, 17.523], [5.057, 8.364, 11.336], [6.847, 7.275, 21.868], [1.27, 9.022, 23.686], [9.293, 7.157, 19.457], [9.328, 9.026, 23.631], [4.077, 5.528, 23.641], [0.594, 7.602, 18.774], [1.958, 1.573, 16.412], [5.356, 6.902, 17.461], [6.679, 5.411, 18.188], [7.986, 4.751, 10.887], [1.606, 2.06, 12.557], [0.834, 0.055, 19.298], [0.224, 7.655, 14.3], [7.202, 4.401, 14.37], [7.901, 3.737, 17.986], [8.353, 2.537, 12.199], [8.231, 2.45, 14.339], [4.944, 10.208, 13.179], [3.498, 3.476, 15.892], [4.237, 1.013, 15.447], [1.806, 8.755, 13.764], [9.852, 1.677, 10.445], [1.734, 5.728, 18.201], [8.533, 0.844, 17.778], [5.384, 8.813, 15.827], [2.545, 5.412, 13.403]]}, "structure_after_r2SCAN": {"cell_angstrom": [10.5, 10.5, 29.0], "elements": "O O Si O O O O Si Si O O Si O O O Si O O Si Si Si O O Si O O O Si O O Si Si O O O O O Si Si O O O Si Si O O Si O O Si O O O O O O O O O Si O Si Si O O O O Si Si O O Si Hf O O O Hf Hf O O O Hf O Hf O Hf Hf O O Hf Hf O O O O Hf O O O O Hf Hf O Hf Hf O O O O O O O O O Hf Hf Hf Hf O O O O O Hf O O Hf O O O O Hf O O O Hf Hf O O O Hf O O O O O Sc O Y O O O O O Y O Y O Sc Sc Sc O O Y", "tags": "10001011101011000110110111110011001110110101000100010101111001010000100011221212111121222222212221121212211211221112122212211111111212221122122111111111111111111111", "positions_angstrom": [[10.344, 3.628, 10.915], [0.514, 7.755, 8.105], [7.578, 5.099, 6.143], [5.448, 2.96, 7.498], [8.978, 8.601, 12.289], [6.96, 9.418, 5.926], [9.875, 5.93, 12.374], [7.272, 3.35, 11.224], [2.654, 0.511, 9.608], [1.35, 4.02, 5.559], [10.118, 0.592, 12.179], [0.034, 3.964, 6.543], [1.397, 1.371, 10.151], [7.835, 9.458, 15.804], [3.249, 5.728, 5.789], [6.077, 6.374, 8.397], [7.47, 6.648, 5.57], [9.897, 6.149, 9.844], [8.719, 10.216, 12.221], [3.808, 7.034, 6.553], [5.995, 4.786, 13.343], [7.098, 2.395, 9.897], [5.039, 7.69, 5.724], [2.742, 0.342, 15.263], [2.364, 4.052, 11.497], [8.133, 0.078, 10.698], [5.934, 3.695, 12.078], [5.276, 6.785, 11.307], [6.71, 7.757, 7.83], [0.316, 5.029, 7.735], [6.922, 0.76, 9.81], [9.17, -0.118, 16.153], [4.504, 6.445, 7.927], [2.979, 3.756, 7.63], [7.617, 0.189, 13.338], [9.627, 0.983, 15.11], [5.637, 0.402, 10.682], [4.164, 3.02, 8.454], [9.577, 5.051, 10.998], [5.424, 5.292, 19.361], [4.05, 3.232, 5.306], [2.012, 5.84, 9.439], [5.555, 2.891, 5.891], [10.203, 7.54, 12.606], [9.461, 0.794, 8.737], [3.743, 1.508, 8.863], [9.966, 0.881, 7.208], [3.228, 10.392, 11.047], [0.534, 10.145, 6.895], [2.902, 4.169, 6.039], [2.411, 9.718, 8.634], [6.081, 6.32, 9.991], [6.595, 4.036, 5.379], [6.044, 6.292, 12.647], [0.008, 2.388, 6.931], [2.546, 9.223, 15.731], [2.134, 0.302, 13.752], [3.805, 6.061, 11.319], [1.063, 7.942, 11.8], [0.559, 6.25, 8.746], [9.084, 4.483, 5.978], [4.725, 9.907, 11.53], [1.488, 8.949, 7.549], [4.242, 4.057, 9.696], [8.576, 0.774, 6.398], [6.12, 1.372, 5.716], [6.996, 5.216, 7.679], [7.029, 0.372, 6.652], [3.036, 4.959, 10.345], [2.605, 8.134, 6.663], [6.599, 0.377, 8.276], [6.583, 7.89, 6.206], [1.814, 1.654, 18.158], [3.071, 8.792, 19.7], [6.545, 5.359, 23.321], [1.626, 0.111, 21.515], [4.274, 7.048, 19.206], [2.737, 8.858, 21.797], [3.187, 0.059, 17.863], [9.402, 3.609, 21.316], [2.068, 3.342, 14.035], [4.239, 3.595, 19.148], [5.407, 1.862, 19.212], [9.229, 3.634, 19.165], [4.102, 1.861, 23.285], [6.046, 10.415, 14.697], [0.15, 0.108, 22.902], [4.156, 0.112, 21.321], [9.351, 1.861, 23.276], [2.74, 1.861, 21.806], [7.986, 5.358, 21.793], [9.349, 5.364, 23.272], [6.546, 8.854, 23.322], [2.962, 1.935, 19.753], [1.293, 1.859, 23.329], [5.401, 0.105, 22.906], [4.153, 3.608, 21.322], [10.351, 9.521, 16.861], [0.024, 2.195, 18.76], [6.872, 3.606, 21.514], [1.646, 9.022, 17.78], [5.4, 7.106, 22.899], [2.698, 5.536, 15.877], [5.4, 3.607, 22.907], [7.988, 1.858, 21.799], [8.129, 5.363, 19.683], [2.875, 5.421, 19.572], [1.623, 3.609, 21.516], [2.651, 3.541, 17.751], [7.96, 6.982, 17.614], [9.4, 7.108, 21.31], [6.873, 0.107, 21.512], [8.572, 8.902, 19.516], [5.334, 3.576, 17.324], [6.731, 1.904, 17.606], [0.148, 3.609, 22.905], [3.821, 7.313, 15.738], [2.736, 5.36, 21.799], [1.292, 5.361, 23.323], [9.404, 0.112, 21.314], [6.716, 1.662, 15.558], [4.151, 7.106, 21.315], [6.545, 1.855, 23.325], [4.589, -0.085, 19.212], [8.132, 1.823, 19.691], [2.974, 7.392, 17.601], [9.452, 0.249, 19.198], [6.008, -0.044, 17.643], [10.407, 5.077, 18.453], [4.553, 4.702, 14.108], [3.246, 7.382, 13.851], [0.148, 7.108, 22.897], [5.619, 8.553, 19.109], [1.619, 7.109, 21.505], [4.103, 8.857, 23.272], [7.986, 8.858, 21.791], [6.616, 8.487, 17.232], [5.032, 8.365, 11.179], [6.87, 7.108, 21.504], [1.294, 8.856, 23.322], [9.32, 6.982, 19.09], [9.352, 8.859, 23.267], [4.101, 5.361, 23.277], [0.643, 7.43, 18.475], [1.917, 1.44, 16.143], [5.377, 6.723, 17.142], [6.704, 5.241, 17.826], [7.992, 4.74, 10.837], [1.612, 2.025, 12.398], [0.905, -0.086, 19.028], [0.258, 7.777, 14.12], [7.222, 4.392, 14.283], [7.96, 3.59, 17.618], [8.313, 2.501, 12.101], [8.276, 2.422, 14.233], [4.895, 10.092, 13.101], [3.558, 3.34, 15.645], [4.249, 0.954, 15.273], [1.863, 8.756, 13.421], [9.805, 1.684, 10.408], [1.745, 5.586, 17.833], [8.539, 0.722, 17.462], [5.391, 8.686, 15.585], [2.487, 5.353, 13.314]]}, "run_times": ["melt and quench of 2 cells with the learned potential PET-MAD, 64 runs (164 atoms): 2,066 to 5,312 s each on 4 vCPUs (AMD EPYC, Intel Xeon).", "r²SCAN relaxation, 128 runs (164 atoms): 88 to 698 s each on 16 vCPUs (AMD EPYC, Intel Xeon).", "HSE06 single point, 4 runs (164 atoms): 453 to 908 s each on 16 vCPUs (AMD EPYC, Intel Xeon)."]}